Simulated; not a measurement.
{"formula": "CdGa4P4S", "space_group": "R3m", "property": "point defect", "of": {"defect": "Ga on Cd's site"}, "method": {"name": "r²SCAN supercell at one k-point, searched from several starting structures in PBEsol, corrected for its size, and set against HSE06's band edges", "program": "VASP 6.6.1, with our DFT code for the band edges and the permittivity, and pydefect 0.10.1 for the correction", "known_error": "This sort of defect wasn't checked systematically, but donors' levels deeper than 0.1 eV were 0.4 eV from measured ones on average, and anion vacancies' 0.6 eV; formation energies were 0.5 eV off for Schottky and Frenkel pairs, nearly all in halides, and a like calculation of neutral oxygen vacancies was 0.8 eV off."}, "notes": ["Charges from +1 to −1 were calculated, in a supercell of 70 atoms whose images lie 10.3 Å apart. There, at one mean-value k-point, away from Γ, VASP relaxed twelve defect structures with PBEsol, and then, with r²SCAN, the best at each charge that the defect held. A relaxation stops, often at its first step in the second functional, once it is predicted to gain under 4 meV more in the first or 8 meV in the second, and that gain is counted. One that runs out of steps may have up to 50 meV left. The size correction (after Kumagai and Oba) uses a static permittivity of 11.1 to 11.2 by axis.", "Only the nearest neighbours are listed, so longer bonds may be left out.", "The remaining notes are on the crystal's structure and ground state.", "The gap in r²SCAN is typically 20 to 30% too narrow, by our tests."], "caution": "Some of these results are doubtful; see the notes after them.", "values": {"host_band_gap_eV": 2.36, "stable_charges": [1, -1], "further_charges_may_be_stable": true, "transition_levels": [{"charges": "+1/-1", "above_valence_band_eV": 1.96, "below_conduction_band_eV": 0.4}], "formation_energy_with_fermi_level_at_valence_band_top_eV": {"+1": -0.92, "-1": 3.0}, "formation_energy_with_fermi_level_in_mid_gap_eV": 0.26, "growth_for_these_energies": {"favours_the_defect": "most", "chemical_potentials_from_elements_at_0_K_eV": {"Ga": 0.0, "Cd": -0.06}, "in_equilibrium_with": ["the phases into which the crystal would decompose, in its place", "solid CdS from the Materials Project", "solid GaS from the Materials Project"]}, "opposite_growth": {"chemical_potentials_from_elements_at_0_K_eV": {"Ga": -0.78, "Cd": -0.07}, "in_equilibrium_with": ["the phases into which the crystal would decompose, in its place", "solid GaP from the Materials Project", "solid CdP₂ from the Materials Project", "solid Cd₃P₂ from the Materials Project"], "adds_to_formation_energy_eV": 0.78}}, "structure": {"cell": {"a": 3.885, "c": 48.454}, "sites": [["Cd", "3a", 0, 0, 0], ["Ga", "3a", 0, 0, 0.1969], ["Ga", "3a", 0, 0, 0.4007], ["Ga", "3a", 0, 0, 0.5947], ["Ga", "3a", 0, 0, 0.7988], ["P", "3a", 0, 0, 0.0516], ["P", "3a", 0, 0, 0.2459], ["P", "3a", 0, 0, 0.4497], ["P", "3a", 0, 0, 0.8478], ["S", "3a", 0, 0, 0.6421]], "relaxed_in": "r²SCAN", "starting_structure": "a calculated one, made by putting other elements into a structure from the Materials Project or the Crystallography Open Database and relaxing it with the learned potential PET-OMat"}, "ground_state": {"method": "r²SCAN", "program": "our DFT code", "energy_above_hull_meV_per_atom": 21, "magnetic_order": "none"}, "notes_on_the_results": {"notes": ["Aligned by the mean electrostatic potential, HSE06's valence-band top lies 0.25 eV below r²SCAN's, and its conduction-band bottom 0.20 eV above r²SCAN's, whose gap is 1.91 eV with the supercell's settings. Unless it is said below, a deep level stays put while those edges move, so its depth changes by that edge's shift.", "The level (+1/−1) takes more than one electron at once, but there the charge 0 lies 0.10 eV higher with its electron self-trapped (and its self-interaction taken out), so near that a negative U isn't shown.", "At a charge of +1, it has 3 S at 2.32 Å and 1 P at 2.40 Å, where Cd had 1 P at 2.50 Å and 3 S at 2.54 Å. At a charge of −1, it has 2 S at 2.49 Å, 1 P at 2.51 Å and 2 Cd at 2.90 Å, where Cd had 1 P at 2.50 Å and 3 S at 2.54 Å (of which 1 S is now 3.38 Å away), and lies 1.2 Å off the site.", "These energies put the crystal 21 meV per atom above its competing phases of other formulas, which is within the functional's error, so it is taken as level with them, which narrows the chemical potentials' range or fixes them.", "The following capture's numbers are only for information, and aren't settled, since one of its two states is never stable. At a charge of 0 the defect can capture a hole from the valence-band top, which frees 2.06 eV. The atoms then move, by 2.6 amu^½ Å in mass-weighted distance, and give 0.43 eV to phonons, so the emission peaks at 1.63 eV. Of that relaxation, 0.03 eV is the correction for the cell's size, mostly for the ions' polarisation beyond it. The motion and its forces are only those within the cell. By the forces that set off that motion, the phonons' mean energy is 33 meV, and so the Huang–Rhys factor is 13. That makes the band 0.28 eV wide at half its height in the cold, and 0.37 eV at 300 K. The two states' parabolas cross 1.6 eV up, which is the classical barrier to capture without light. Any error in HSE06's gap passes into these energies. This capture is at the level (+1/0), 2.06 eV above the valence-band top and 0.30 eV below the conduction-band bottom. That isn't among the levels above, since the state at a charge of 0 misses being stable by 0.10 eV where it comes nearest. In that state the electron traps itself. 33% of its orbital is on one Ga, with 17% on one P and 13% in all on two S nearby. The Ga's 3 bonds to S, of 2.32 Å, lengthen by 0.12 Å, and its bond to P, of 2.40 Å, lengthens by 0.16 Å.", "With the Fermi level at the valence-band top, the formation energy is 1.14 eV at a charge of 0. By these runs that charge is never stable.", "With the Fermi level less than 0.92 eV above the valence-band top its energy is below zero, so it would form until it had pushed the Fermi level back."]}, "run_times": {"this_property": ["Our DFT code, r²SCAN single point (10 atoms, 49 k-points): 6 s on 4 vCPUs (Intel Xeon Platinum 8375C).", "Our DFT code, HSE06 single point with band energies (10 atoms, 49 k-points, bands at 1 k-point): 39 s on 16 vCPUs (AMD EPYC).", "Our DFT code, r²SCAN single point with band energies (10 atoms, 121 k-points, bands at 4 k-points): 23 s on 4 vCPUs (Intel Xeon Platinum 8259CL).", "Our DFT code, r²SCAN DFPT Γ-point phonons, permittivity and Born charges with their ground state (10 atoms, 100 k-points, 675-point k-mesh for the density and further k-points of its own for the field's response): 76 s on 16 vCPUs (Intel Xeon).", "pydefect, finite-size charge corrections, 14 runs: 2 to 4 s each on 4 vCPUs (AMD EPYC), summing to 40 s.", "Its runs, timed or not, include those on the perfect crystal, and any on an element, but not those behind its hull of competing phases."]}}